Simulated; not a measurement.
{"material": "amorphous Sm₀.₇Nb₀.₃O₁.₈ on 4H-SiC", "family": "amorphous insulators on GaN and silicon carbide", "design": {"channel": "4H-SiC", "host": "Sm", "guest": "Nb", "share": 0.3, "nitrogen": 0}, "what": "one cell of amorphous Sm₀.₇Nb₀.₃O₁.₈", "formula": "Nb10Sm24O61", "method": "Quenched from the melt with the learned potential PET-MAD, which also gave the vibrations, and relaxed with its cell in r²SCAN (our DFT code). The gap with vibrations is from one snapshot, so its difference from the gap at rest is noisy. A gap is at Γ. It passes over one filled level for every 20 anions, and up to as many empty ones that are spread over fewer than ten atoms. The optical permittivity is from r²SCAN in VASP.", "check_against_measurements": {"summary": "Barriers for holes were compared with 18 photoemission values from three groups, mostly of simple oxides on GaN. A change of insulator within one group's values was 0.63 eV off, against 1.03 eV for predicting no change, but among the metal oxides alone it was hardly better than predicting no change. Barriers for electrons failed the same check (1.6 eV off, no better than no change), and oxynitrides, the interface's own dipole and the other properties are unchecked.", "properties": {"barrier for holes": {"bar": "missed, with an error in a change of 0.63 eV, where 0.5 was allowed and predicting no change gives 1.03", "least_change_taken_as_resolved": "0.65 eV"}}, "failed": {"barrier for electrons": "an error in a change of 1.63 eV, against a bar of 0.50 and 1.60 for predicting no change"}}, "known_limit": "Against 12 measured cases on GaN and SiC, ten of this method's conduction edges were within about 0.8 eV, as often high as low. MgO's was about 3 eV too low, and that of an oxide of Al and Ti 1.5 eV too high. So a change in the barrier for electrons between insulators was no better than predicting none. Where our DFT code holds a lanthanide's 4f shell in the core, it uses pslibrary's PAW files with an added f projector. That projector was set by agreement with VASP, so a repeat in VASP isn't wholly independent.", "caveats": ["The learned potential treated Sm as Y. DFT has Sm with its 4f shell in the core, so the edges leave out any 4f levels.", "By our own rule, a cell is partly crystallised if its cations' strongest Bragg peak is over half a perfect crystal's. Glassy ones have 0.15 to 0.4 of it, and some lie between.", "The hybrid's gaps of these glasses can miss those of real films by about 2 eV either way. Silica's is 9.9 eV against a measured 8.9 (Afanas'ev and Stesmans, 2000), and MgO's barriers on GaN are 2.3 eV for holes and 0.1 for electrons, against a measured 1.2 and 2.8 (Supardan and colleagues, 2019)."], "quench_ps": 13.8, "partly_crystallised": false, "density_g_cm3": 6.249, "optical_permittivity_zz": 3.959, "gap_ev": {"r2scan": 3.679, "hse06": 4.712, "dielectric_dependent_pbe0": 5.499, "dielectric_dependent_pbe0_with_vibrations": 5.553}, "cations": {"Nb": {"anions_around": 5.6, "median_bond_angstrom": 1.957}, "Sm": {"anions_around": 6.667, "median_bond_angstrom": 2.363}}, "largest_force_left_ev_angstrom": 0.027, "structure_from_learned_potential": {"lattice_angstrom": [[11.196, 0.0, 0.0], [0.0, 11.196, 0.0], [0.0, 0.0, 11.196]], "sites_fractional": [["O", 0.6734, 0.7887, 0.8442], ["Sm", 0.3571, 0.905, 0.1131], ["O", 0.8174, 0.1145, 0.2981], ["O", 0.9913, 0.663, 0.979], ["Sm", 0.4727, 0.9449, 0.5119], ["Sm", 0.1961, 0.8277, 0.7925], ["O", 0.971, 0.4126, 0.9721], ["O", 0.9328, 0.2413, 0.4724], ["O", 0.724, 0.8106, 0.323], ["O", 0.8223, 0.0816, 0.6561], ["Nb", 0.9783, 0.1639, 0.3245], ["O", 0.3019, 0.5669, 0.4014], ["Sm", 0.1911, 0.0418, 0.544], ["O", 0.0064, 0.1501, 0.143], ["Sm", 0.851, 0.6934, 0.8465], ["Nb", 0.2047, 0.4387, 0.3617], ["Sm", 0.3945, 0.1842, 0.2716], ["O", 0.1064, 0.526, 0.2373], ["Sm", 0.6039, 0.4495, 0.7476], ["O", 0.8799, 0.6482, 0.4656], ["Sm", 0.1285, 0.6934, 0.113], ["Nb", 0.2869, 0.3047, 0.8557], ["O", 0.5624, 0.145, 0.1568], ["O", 0.9852, 0.7774, 0.2381], ["O", 0.6532, 0.5455, 0.5854], ["O", 0.5248, 0.9542, 0.8746], ["O", 0.2726, 0.344, 0.236], ["O", 0.2885, 0.9591, 0.9078], ["O", 0.0696, 0.4906, 0.4827], ["O", 0.168, 0.875, 0.1024], ["Nb", 0.6696, 0.8741, 0.9878], ["O", 0.7429, 0.3777, 0.3932], ["O", 0.3454, 0.6886, 0.1376], ["O", 0.4141, 0.1741, 0.9149], ["O", 0.7851, 0.9262, 0.1291], ["O", 0.4282, 0.4594, 0.5937], ["O", 0.0637, 0.1269, 0.6554], ["O", 0.5966, 0.0811, 0.425], ["Sm", 0.7357, 0.5117, 0.0624], ["Sm", 0.0944, 0.5363, 0.8614], ["Nb", 0.4044, 0.0436, 0.8045], ["Nb", 0.3884, 0.6188, 0.6251], ["O", 0.7583, 0.7222, 0.0408], ["O", 0.8216, 0.5886, 0.2205], ["O", 0.2252, 0.3127, 0.4809], ["Sm", 0.9147, 0.4839, 0.3579], ["O", 0.3527, 0.1013, 0.4531], ["Sm", 0.3908, 0.5711, 0.9719], ["Sm", 0.6328, 0.9858, 0.2636], ["O", 0.4473, 0.8868, 0.3142], ["O", 0.9129, 0.1761, 0.9056], ["O", 0.1801, 0.2245, 0.9569], ["O", 0.0447, 0.9565, 0.857], ["O", 0.6825, 0.2908, 0.8399], ["O", 0.7599, 0.3124, 0.056], ["Sm", 0.5626, 0.2793, 0.0029], ["Nb", 0.6003, 0.4385, 0.4512], ["O", 0.7352, 0.0177, 0.9291], ["O", 0.7568, 0.5172, 0.8662], ["O", 0.589, 0.5844, 0.3613], ["Nb", 0.9641, 0.9927, 0.7133], ["O", 0.8592, 0.8596, 0.7244], ["O", 0.6121, 0.3126, 0.5887], ["O", 0.4541, 0.7298, 0.5181], ["O", 0.4595, 0.6245, 0.7749], ["Nb", 0.8306, 0.761, 0.2031], ["Sm", 0.1099, 0.3447, 0.1049], ["O", 0.4812, 0.3371, 0.388], ["O", 0.5493, 0.4744, 0.0567], ["O", 0.6411, 0.8732, 0.572], ["O", 0.5514, 0.8657, 0.103], ["O", 0.187, 0.3933, 0.7498], ["Sm", 0.82, 0.1255, 0.0766], ["O", 0.3036, 0.1892, 0.7187], ["Sm", 0.1312, 0.0447, 0.024], ["O", 0.515, 0.0787, 0.67], ["Sm", 0.6794, 0.9654, 0.7317], ["O", 0.0734, 0.8893, 0.6187], ["O", 0.3206, 0.9394, 0.6703], ["O", 0.2902, 0.0808, 0.1505], ["O", 0.9969, 0.6382, 0.7275], ["Sm", 0.4185, 0.2514, 0.5653], ["Sm", 0.0442, 0.6824, 0.5549], ["Sm", 0.742, 0.1864, 0.5018], ["Sm", 0.6984, 0.7112, 0.4937], ["O", 0.2323, 0.6718, 0.6484], ["Nb", 0.853, 0.3251, 0.8716], ["O", 0.9147, 0.3667, 0.7248], ["O", 0.2289, 0.6778, 0.9116], ["O", 0.0802, 0.0515, 0.3823], ["O", 0.2396, 0.4442, 0.981], ["Sm", 0.0645, 0.3219, 0.6064], ["O", 0.4372, 0.3929, 0.8591], ["Sm", 0.4316, 0.6876, 0.3125], ["O", 0.0317, 0.3261, 0.2891]]}, "structure_after_r2scan": {"lattice_angstrom": [[11.669, -0.027, -0.163], [-0.027, 10.921, 0.171], [-0.163, 0.171, 11.502]], "sites_fractional": [["O", 0.7166, 0.8519, 0.8384], ["Sm", 0.3581, 0.9808, 0.0829], ["O", 0.8237, 0.119, 0.3005], ["O", 0.9826, 0.6494, 0.99], ["Sm", 0.4805, 0.9587, 0.5159], ["Sm", 0.1854, 0.787, 0.784], ["O", 0.9506, 0.3853, 0.9948], ["O", 0.934, 0.2539, 0.4624], ["O", 0.7335, 0.8158, 0.3202], ["O", 0.8361, 0.0751, 0.6471], ["Nb", 0.9852, 0.1632, 0.3269], ["O", 0.3058, 0.5854, 0.4252], ["Sm", 0.2033, 0.0462, 0.5534], ["O", 0.0112, 0.1298, 0.1532], ["Sm", 0.8658, 0.711, 0.8439], ["Nb", 0.2075, 0.4601, 0.3795], ["Sm", 0.4179, 0.2097, 0.2999], ["O", 0.1055, 0.5548, 0.274], ["Sm", 0.6109, 0.454, 0.7572], ["O", 0.8783, 0.6431, 0.4514], ["Sm", 0.1318, 0.6999, 0.119], ["Nb", 0.2859, 0.2831, 0.8539], ["O", 0.5283, 0.1358, 0.1494], ["O", 0.966, 0.802, 0.201], ["O", 0.6717, 0.56, 0.5972], ["O", 0.5022, 0.9219, 0.8697], ["O", 0.2856, 0.3776, 0.2631], ["O", 0.2539, 0.9531, 0.8844], ["O", 0.067, 0.4883, 0.4919], ["O", 0.1818, 0.8947, 0.0964], ["Nb", 0.6484, 0.8822, 0.9861], ["O", 0.7372, 0.3862, 0.3966], ["O", 0.3396, 0.6585, 0.1449], ["O", 0.3942, 0.1352, 0.9267], ["O", 0.7594, 0.926, 0.1178], ["O", 0.4546, 0.4837, 0.602], ["O", 0.0577, 0.1084, 0.6569], ["O", 0.584, 0.1096, 0.3996], ["Sm", 0.7488, 0.5035, 0.0461], ["Sm", 0.0772, 0.5014, 0.8828], ["Nb", 0.3858, 0.0158, 0.7952], ["Nb", 0.3909, 0.6365, 0.6254], ["O", 0.7372, 0.7242, 0.0353], ["O", 0.8226, 0.5854, 0.2115], ["O", 0.2306, 0.3266, 0.4994], ["Sm", 0.9197, 0.4753, 0.3565], ["O", 0.3606, 0.1201, 0.469], ["Sm", 0.3893, 0.5723, 0.9807], ["Sm", 0.6177, 0.9824, 0.2581], ["O", 0.4512, 0.901, 0.3182], ["O", 0.9042, 0.1441, 0.9159], ["O", 0.1661, 0.1986, 0.94], ["O", 0.9983, 0.9057, 0.8309], ["O", 0.7015, 0.2697, 0.8206], ["O", 0.7473, 0.2967, 0.0438], ["Sm", 0.5616, 0.2466, 0.9791], ["Nb", 0.6121, 0.4577, 0.4667], ["O", 0.6685, 0.0557, 0.9591], ["O", 0.7805, 0.5155, 0.8552], ["O", 0.5955, 0.6038, 0.374], ["Nb", 0.9602, 0.9643, 0.6772], ["O", 0.8756, 0.8156, 0.6378], ["O", 0.623, 0.3145, 0.5937], ["O", 0.4703, 0.7457, 0.5285], ["O", 0.4387, 0.6425, 0.7815], ["Nb", 0.8187, 0.7589, 0.1953], ["Sm", 0.1642, 0.2869, 0.1271], ["O", 0.4861, 0.3671, 0.4091], ["O", 0.5638, 0.4637, 0.9873], ["O", 0.6576, 0.9318, 0.5753], ["O", 0.5304, 0.8567, 0.0936], ["O", 0.1957, 0.387, 0.7572], ["Sm", 0.8224, 0.1213, 0.0965], ["O", 0.2862, 0.163, 0.7187], ["Sm", 0.0811, 0.0232, 0.9807], ["O", 0.4987, 0.0922, 0.6872], ["Sm", 0.6764, 0.0377, 0.7493], ["O", 0.089, 0.8806, 0.6053], ["O", 0.3283, 0.9164, 0.6669], ["O", 0.2816, 0.1372, 0.1715], ["O", 0.0252, 0.6442, 0.7482], ["Sm", 0.4183, 0.2751, 0.5936], ["Sm", 0.0314, 0.6828, 0.5578], ["Sm", 0.742, 0.1881, 0.4849], ["Sm", 0.7209, 0.7433, 0.512], ["O", 0.2346, 0.6661, 0.6343], ["Nb", 0.8584, 0.3061, 0.8782], ["O", 0.95, 0.3638, 0.759], ["O", 0.2122, 0.65, 0.9294], ["O", 0.078, 0.0514, 0.3979], ["O", 0.2751, 0.4002, 0.9843], ["Sm", 0.0684, 0.3176, 0.612], ["O", 0.4395, 0.3387, 0.8114], ["Sm", 0.4323, 0.6959, 0.3122], ["O", 0.0552, 0.3178, 0.2889]]}, "run_times": ["r²SCAN and HSE06 on the channel's crystal in our DFT code (8 atoms): 8 s on 16 vCPUs (Intel Xeon).", "melt, quench and vibrations of the glass with PET-MAD, 6 runs (95 atoms): 2,011 to 2,158 s each on 4 vCPUs (AMD EPYC).", "r²SCAN relaxation of the glass in our DFT code, 6 runs (95 atoms): 299 to 763 s each on 16 vCPUs (Intel Xeon).", "levels of the glass in our DFT code, once with HSE06 and twice with dielectric-dependent PBE0, 6 runs (95 atoms): 316 to 429 s each on 16 vCPUs (Intel Xeon).", "melt and quench of the insulator on the channel with PET-MAD, 10 runs (264 atoms): 1,079 to 1,753 s each on 16 vCPUs (AMD EPYC, Intel Xeon).", "r²SCAN relaxation of the stack in our DFT code, 10 runs (360 atoms): 222 to 527 s each on 16 vCPUs (Intel Xeon)."]}